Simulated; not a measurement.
{"formula": "Cs3RbAu4", "space_group": "Pmmm", "property": "Mössbauer parameters", "of": {"nucleus": "197Au"}, "method": {"name": "r²SCAN", "program": "dft", "known_error": "Those of linear gold(I) were 11 to 38% too small, and those of square-planar gold(III) up to 1.9 mm/s off, most of all where the measured one is near zero."}, "notes": ["Spin–orbit coupling is left out, which can move the gradients at and beside Au. In our tests it moved some heavy elements' by next to nothing, and Bi's in Bi₂Se₃ by over half.", "Where the asymmetry is near 1, the signs and Vzz's axis say little.", "The line was fitted to shifts from −1.47 to +2.45 mm/s, so one outside that range may be further off.", "The remaining notes are on the crystal's structure and ground state.", "In an intermetallic compound, boride, carbide or silicide of a transition metal, the gap in r²SCAN can be too wide as well as too narrow."], "values": {"sites": {"Au1": {"isomer_shift_mm_per_s": null, "quadrupole_splitting_mm_per_s": 0.07, "Vzz_1e21_V_per_m2": 0.63, "asymmetry": 0.28, "Vzz_axis": "along b"}, "Au2": {"isomer_shift_mm_per_s": null, "quadrupole_splitting_mm_per_s": 0.05, "Vzz_1e21_V_per_m2": 0.43, "asymmetry": 0.82, "Vzz_axis": "along a"}, "Au3": {"isomer_shift_mm_per_s": null, "quadrupole_splitting_mm_per_s": -0.03, "Vzz_1e21_V_per_m2": -0.29, "asymmetry": 0.67, "Vzz_axis": "along b"}}}, "structure": {"cell": {"a": 4.231, "b": 5.992, "c": 11.965}, "sites": [["Cs", "1a", 0, 0, 0], ["Cs", "2r", 0, 0.5, 0.2518], ["Rb", "1c", 0, 0, 0.5], ["Au", "1f", 0.5, 0.5, 0], ["Au", "1h", 0.5, 0.5, 0.5], ["Au", "2s", 0.5, 0, 0.2583]], "relaxed_in": "r²SCAN", "starting_structure": "a calculated one from the Alexandria database"}, "ground_state": {"method": "r²SCAN", "program": "dft", "energy_above_hull_meV_per_atom": 14, "magnetic_order": "none"}, "notes_on_the_results": {"notes": ["The parameters are for atoms at rest. Velocities are for the γ ray of 77.3 keV. The splitting has the sign of eQVzz, for the ground level's tabulated quadrupole moment Q of +547 mb (Stone, IAEA, INDC(NDS)-0833, 2021). A site's number counts its element's sites in the structure's order.", "At Au1 the isomer shift comes out as +8.52 mm/s.", "At Au2 the isomer shift comes out as +8.15 mm/s.", "At Au3 the isomer shift comes out as +8.32 mm/s.", "By Löwdin's projections in the DFT code, Au1's d orbitals hold 9.82 electrons, and dxy + dx²−y² − (dxz + dyz)/2 − dz² is 0.00, with z along the axis of Vzz; Au2's d orbitals hold 9.87 electrons, and dxy + dx²−y² − (dxz + dyz)/2 − dz² is 0.00, with z along the axis of Vzz; Au3's d orbitals hold 9.85 electrons, and dxy + dx²−y² − (dxz + dyz)/2 − dz² is +0.01, with z along the axis of Vzz. These counts move charge from anions to cations, so they compare only between sites with like neighbours, and to about 0.03 electron. A positive imbalance makes Vzz more positive, but uneven p orbitals, which aren't counted, often outweigh it.", "The isomer shift is against a source in Pt, from the density at the nucleus by a straight line that is fitted to the measured shifts of 12 sites. It misses those by nearly a fifth of their range, so the shift isn't given as a value."]}, "run_times": {"this_property": ["r²SCAN single point with electric field gradients (8 atoms, 140 k-points): 41 s on 4 vCPUs (Intel Xeon).", "r²SCAN single point (8 atoms, 140 k-points): 25 s on 4 vCPUs (Intel Xeon).", "Together these used 4.4 vCPU-minutes."]}}